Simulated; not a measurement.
{"formula": "Ag3Zn2Al3", "space_group": "P-1", "property": "plasma frequency and Fermi velocity", "method": {"name": "r²SCAN", "program": "The DFT code and BoltzTraP2 26.3.1", "known_error": "In our tests on 28 metals, its plasma frequencies missed the measured ones by 13% in the median and were mostly too high, most of all in the magnets Fe and FeSn, at 1.7 and 2.6 times the measured."}, "notes": ["BoltzTraP2 interpolated the bands from 14282 irreducible k-points. The sums over the Fermi surface are at 300 K, without spin–orbit coupling. The plasma frequency is Drude's, unscreened. All electrons are taken to have one mean free path λ, which isn't calculated. Correlations that make electrons heavier are left out.", "The remaining notes are on the crystal's structure and ground state.", "The crystal's structure is within 0.1 Å of space group C2/m."], "structure": {"cell": {"a": 4.78, "b": 4.961, "c": 6.397, "alpha": 103.9, "beta": 103.48, "gamma": 112.06}, "sites": [["Ag", "1a", 0, 0, 0], ["Ag", "2i", 0.1305, 0.6297, 0.2613], ["Zn", "2i", 0.2512, 0.2514, 0.5028], ["Al", "1e", 0.5, 0.5, 0], ["Al", "2i", 0.3745, 0.8752, 0.7486]], "relaxed_in": "r²SCAN", "starting_structure": "a calculated one from the Alexandria database"}, "values": {"plasma_frequency_eV": 6.92, "rms_fermi_velocity_1e5_m_per_s": 10.4, "resistivity_times_mean_free_path_1e-16_ohm_m2": 11.4, "lowest_plasma_frequency_eV": 6.22, "highest_plasma_frequency_eV": 7.41, "resistivity_times_mean_free_path_along_best_axis_1e-16_ohm_m2": 10.0, "resistivity_times_mean_free_path_along_worst_axis_1e-16_ohm_m2": 14.3}, "ground_state": {"method": "r²SCAN", "program": "dft", "energy_above_hull_meV_per_atom": 51, "magnetic_order": "none"}, "notes_on_the_results": {"notes": ["The plasma frequency is 7.41 eV at 19° from [111], 7.08 at 20° from [1−11] and 6.22 at 20° from a, with a root mean square of 6.92. On their own k-mesh, these sums have 0.27 states per eV and atom at the Fermi level.", "The resistivity times λ is 10.0 × 10⁻¹⁶ Ω m² at 22° from [011], 10.6 at 13° from [1−11] and 14.3 at 21° from a, with a harmonic mean of 11.4."]}, "run_times": {"this_property": ["r²SCAN single point with band energies, 23 runs (8 atoms, 378 k-points): from 11 s (bands at 316 k-points) to 29 s (bands at 1,428 k-points) on 16 vCPUs (AMD EPYC), summing to 6.8 min.", "BoltzTraP2, band interpolation and Boltzmann transport, 3 runs (8 atoms, 5 bands): from 13 s (316 irreducible k-points) to 31 s (2,347 irreducible k-points) on 4 vCPUs (AMD EPYC), summing to 57 s.", "BoltzTraP2, band interpolation and Boltzmann transport, 2 runs (8 atoms, 5 bands): 1.8 min (6,670 irreducible k-points) and 9.5 min (14,282 irreducible k-points) on 32 vCPUs (AMD EPYC).", "Together these used 7.9 vCPU-hours."]}}